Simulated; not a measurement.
{"formula": "KYP4O12", "space_group": "C2/c", "property": "elastic stiffness", "method": {"name": "r²SCAN, from the stresses under strains of about 1% with the atoms relaxed, at 0 K", "program": "dft", "known_error": "In our tests of r²SCAN on semiconductors and insulators without moments, the bulk modulus was typically 6% from the measured one (167 crystals), and the shear modulus 4%, mostly too high (57)."}, "notes": ["The constants are the independent ones, in Voigt's notation, with x along a and y in the plane of a and b.", "The first three moduli are a polycrystal's, as Hill's means of Reuss's and Voigt's bounds, and they give the sound speeds and the Debye temperature. The hydrostatic bulk modulus is a single crystal's, in the limit of zero pressure. The minimum conductivity is Cahill's estimate of what vibrations alone would carry in the same solid fully disordered, at high temperature, and isn't the crystal's.", "An elastically stable crystal can still have unstable vibrations.", "The remaining notes are on the crystal's structure and ground state.", "The gap in r²SCAN is typically 20 to 30% too narrow, by our tests."], "values": {"bulk_modulus_GPa": 38.1, "shear_modulus_GPa": 32.0, "young_modulus_GPa": 75.0, "poisson_ratio": 0.17, "elastically_stable": true, "elastic_constants_GPa": {"C11": 95.8, "C12": 2.4, "C13": 14.7, "C22": 65.7, "C23": 25.9, "C33": 107, "C44": 32.5, "C55": 31.7, "C66": 27.2, "C15": -2.0, "C25": 4.4, "C35": -2.1, "C46": 8.1}, "density_g_per_cm3": 3.14, "hydrostatic_bulk_modulus_GPa": 36.7, "bulk_modulus_bounds_GPa": [36.7, 39.4], "shear_modulus_bounds_GPa": [30.7, 33.3], "universal_anisotropy_index": 0.51, "bulk_over_shear_modulus": 1.19, "young_moduli_along_x_y_z_GPa": [93.7, 58.7, 94.6], "linear_compressibilities_along_x_y_z_per_TPa": [9.34, 13.0, 4.89], "longitudinal_sound_speed_km_per_s": 5.07, "transverse_sound_speed_km_per_s": 3.19, "mean_sound_speed_km_per_s": 3.51, "debye_temperature_K": 444, "minimum_lattice_thermal_conductivity_W_per_m_K": 1.2}, "structure": {"cell": {"a": 7.815, "b": 12.323, "c": 10.442, "beta": 111.01}, "sites": [["K", "4e", 0, 0.1838, 0.25], ["Y", "4e", 0, 0.8807, 0.25], ["P", "8f", 0.0426, 0.3283, 0.9977], ["P", "8f", 0.2192, 0.4767, 0.4397], ["O", "8f", 0.057, 0.242, 0.6008], ["O", "8f", 0.0681, 0.4288, 0.9109], ["O", "8f", 0.098, 0.3708, 0.4322], ["O", "8f", 0.1459, 0.011, 0.4177], ["O", "8f", 0.2129, 0.2998, 0.1144], ["O", "8f", 0.2196, 0.0282, 0.6786]], "relaxed_in": "r²SCAN", "starting_structure": "a measured one from the Crystallography Open Database"}, "ground_state": {"method": "r²SCAN", "program": "dft", "energy_above_hull_meV_per_atom": 0, "magnetic_order": "none"}, "run_times": {"this_property": ["r²SCAN relaxation in a fixed cell for the elastic constants, 9 runs (36 atoms, 45 k-points): from 17 s (2 steps) to 80 s (6 steps) on 16 vCPUs, summing to 6.5 min."]}}